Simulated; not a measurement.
{"formula": "Rb3Sr2NpSe6", "space_group": "C2/m", "property": "relaxed structure and formation energy", "method": {"name": "r²SCAN+rVV10", "program": "dft", "known_error": "On compounds of Pa to Cm in our tests, with or without rVV10, it missed over 50 measured formation enthalpies by 0.07 to 0.08 eV per atom and 147 volumes by 2.2% on average."}, "notes": ["A learned potential took the relaxation's first steps, and DFT finished it. No distortion of lower symmetry was looked for, except any that an order of spins or orbitals brings, so the crystal may be unstable against one.", "The values with spin–orbit coupling rest on a further run, with no atom moved and the spins started along c. All the others leave it out. With Pa to Cm we haven't tested the coupling's effect on the formation energy against measurement, and it can differ much between functionals and between programs.", "The hull is built from a list of measured and predicted phases of these elements, in the same method. Most of those were relaxed by a learned potential and then loosely by DFT, which in a few left the potential's cell as it was.", "In our tests the cohesive energies of Th to Cm missed by up to 1 eV per atom.", "A label such as Rb1 counts that element's sites, in the structure's order.", "The formation energy is relative to bcc Rb, fcc Sr (ferromagnetic in r²SCAN+rVV10, unlike the real metal; the moments lower that metal by about 8 meV per Sr atom), α-Np and trigonal Se.", "Our list of phases has no other structure of this formula, so none was compared.", "A partly filled 5f shell has several states in r²SCAN, and a calculation can end in one that is up to 0.1 eV per atom above the lowest, with another gap and another ranking of the magnetic orders.", "The moments on neptunium are the spins alone, without the orbital moment, which opposes the spin and is usually as large or larger. The real moments on neptunium, and their order, may be quite different, or they may vanish.", "Neptunium has no stable isotope, so this crystal is radioactive.", "With spin–orbit coupling a gap in r²SCAN+rVV10 is usually too narrow, so it needn't be nearer the real one than the gap without.", "r²SCAN+rVV10 can choose the wrong magnetic order, or give one to a crystal that really has none."], "caution": "Some of these results are doubtful; see the notes after them.", "structure": {"cell": {"a": 7.591, "b": 13.131, "c": 8.284, "beta": 107.79}, "sites": [["Rb", "2a", 0, 0, 0], ["Rb", "4g", 0, 0.3255, 0], ["Sr", "4h", 0, 0.1659, 0.5], ["Np", "2d", 0, 0.5, 0.5], ["Se", "4i", 0.269, 0, 0.7051], ["Se", "8j", 0.2185, 0.3488, 0.7027]], "relaxed_in": "r²SCAN+rVV10", "before_relaxation": {"source": "a calculated one from the Alexandria database", "space_group": "C2/m", "cell": {"a": 7.705, "b": 13.333, "c": 8.365, "beta": 107.98}, "sites": [["Rb", "2a", 0, 0, 0], ["Rb", "4g", 0, 0.3278, 0], ["Sr", "4h", 0, 0.1662, 0.5], ["Np", "2d", 0, 0.5, 0.5], ["Se", "4i", 0.2683, 0, 0.7], ["Se", "8j", 0.2168, 0.3497, 0.6994]]}}, "values": {"formation_energy_eV_per_atom": -1.759, "energy_above_hull_meV_per_atom": 25, "cohesive_energy_eV_per_atom": 4.05, "band_gap_eV": 0.68, "gap_is_direct": true, "least_direct_gap_eV": 0.68, "density_g_per_cm3": 4.83, "volume_Å3_per_atom": 32.76, "magnetic_order": "antiferromagnetic", "kind_of_order_is_decided_in_this_method": true, "net_moment_μB_per_formula_unit": 0.0, "formation_energy_with_spin_orbit_eV_per_atom": -1.764, "band_gap_with_spin_orbit_eV": 0.53, "dimensions_of_bonding": 3, "is_polar": false, "nearest_neighbours_Å": {"Np–Se": 2.79, "Sr–Se": 3.1, "Rb–Se": 3.37}, "neighbours": {"Rb1": "6 Se (4 at 3.37 and 2 at 3.63 Å) [RbSe₆ octahedron, angles 72 to 108°]", "Rb2": "6 Se (2 at 3.38, 2 at 3.42 and 2 at 3.56 Å) [RbSe₆ octahedron, angles 71 to 104°]", "Sr": "6 Se (4 at 3.10 and 2 at 3.11 Å) [SrSe₆ octahedron, angles 79 to 96°]", "Np": "6 Se at 2.79 Å [NpSe₆ octahedron]", "Se1": "1 Np at 2.79 Å, 2 Sr at 3.11 Å and 3 Rb (2 at 3.42 and 1 at 3.63 Å)", "Se2": "1 Np at 2.79 Å, 2 Sr at 3.10 Å and 3 Rb (1 at 3.37, 1 at 3.38 and 1 at 3.56 Å)"}, "lowest_mixture_of_other_formulas": [{"formula": "Rb2NpSe3", "space_group": "C2/m", "share_of_atoms": 0.5, "formation_energy_eV_per_atom": -1.604, "structure_is_from": "Alexandria"}, {"formula": "SrSe", "space_group": "Fm-3m", "share_of_atoms": 0.333, "formation_energy_eV_per_atom": -2.388, "structure_is_from": "the Materials Project"}, {"formula": "Rb2Se2", "space_group": "Pbam", "share_of_atoms": 0.167, "formation_energy_eV_per_atom": -1.117, "structure_is_by_analogy": true}], "energy_above_that_mixture_meV_per_atom": 25}, "notes_on_the_results": {"notes": ["Through its 6 Se, Sr shares edges with 3 Sr and 3 Np. Through its 6 Se, Np shares edges with 6 Sr. That count leaves out Rb.", "The relaxed crystal is itself among the listed phases, one from Alexandria.", "Its gap is called direct or indirect in the zone of the magnetic cell, which is twice as large as the crystal's primitive cell and folds its bands. r²SCAN puts the filled 5f levels of neptunium too high and the empty ones too low, so the real gap may be much wider than r²SCAN's.", "Spin–orbit coupling changes the gap by at most a third, and on average narrows the direct gaps by under a third of the least one, so the bands are taken not to be inverted by it. Its band edges weren't searched for again with spin–orbit coupling, so its gap with that may be too wide.", "A run with spin–orbit coupling can settle in several states, so it was started both afresh and from the saved density of a run without the coupling. The start from the density gives the values with the coupling, since it ended 28 meV per Np atom below the fresh start, which had a gap of 0.53 eV. These starts can't rule out a still lower state. Each run that read the density was on the DFT code, and its time includes a repeat of the run that saved it."]}, "run_times": {"relaxation_and_ground_state": ["The learned potential PET-OMat, first guess at the structure, which DFT may not use (12 atoms): 8 s on 4 vCPUs (Intel Xeon).", "r²SCAN+rVV10 single point, 2 runs (12 atoms): 51 s (48 k-points, light settings) and 2.7 min (3×3×3 k-mesh, spin-polarised) on 4 vCPUs (Intel Xeon).", "r²SCAN+rVV10 single point, 14 runs (spin-polarised): from 22 s (12 atoms, 4×4×4 k-mesh, light settings) to 5.1 min (12 atoms, 100 k-points) on 16 vCPUs, summing to 25 min.", "r²SCAN+rVV10 relaxation, 3 runs (spin-polarised): from 83 s (12 atoms, 100 k-points, 2 steps) to 3.2 min (24 atoms, 30 k-points, 3 steps) on 16 vCPUs, summing to 6.8 min.", "r²SCAN+rVV10 relaxation (24 atoms, 30 k-points, spin-polarised, 3 steps): 5.5 min on 32 vCPUs (Intel Xeon).", "r²SCAN+rVV10 single point with band energies, 4 runs (24 atoms, spin-polarised): from 73 s (16 k-points, bands at 8 k-points) to 5.0 min (60 k-points, bands at 82 k-points) on 16 vCPUs, summing to 12 min.", "r²SCAN+rVV10+SOC single point with band energies, 2 runs (24 atoms, 16 k-points, bands at 8 k-points): 14 to 22 min each on 16 vCPUs (Intel Xeon).", "Together these used 25 vCPU-hours."]}}